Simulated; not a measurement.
{"formula": "CsBa2I5", "space_group": "Immm", "property": "refractive index and optical absorption", "method": {"name": "r²SCAN+rVV10 by independent particles, moved to HSE06's gap, without excitons, local fields, phonons or spin–orbit coupling", "program": "dft", "known_error": "In our tests on 54 crystals with direct gaps over 1.2 eV, it missed the refractive index measured below the gap by 3% on average, while Abbe numbers were about a quarter too high, and absorption near the edge was often only half the measured."}, "notes": ["If p, d or f levels of I form a band edge, spin–orbit coupling mixes them, which can brighten a weak or forbidden transition, though not one that parity forbids, and can shrink the spread between polarisations.", "The onsets rest on HSE06's gap, which is too narrow in such halides, and leave out excitons, which lower a real edge and so take back part of that error. In our tests on five, that gap lay from 1.5 eV under the measured edge of absorption to 0.3 above it.", "Coordinates of k are in the reciprocal axes of the conventional cell.", "The remaining notes are on the crystal's structure and ground state.", "The gap of a halide in r²SCAN+rVV10 is typically 25 to 35% too narrow, by our tests.", "With spin–orbit coupling a gap in r²SCAN+rVV10 is usually too narrow, so it needn't be nearer the real one than the gap without."], "caution": "Some of these results are doubtful; see the notes after them.", "values": {"refractive_index_at_long_wavelengths": 1.88, "electronic_permittivity": 3.54, "refractive_index_at_589_nm": 1.93, "refractive_index_at_589_nm_by_polarisation": {"along a": 1.91, "along b": 1.94, "along c": 1.96}, "birefringence_at_long_wavelengths": 0.042, "birefringence_at_589_nm": 0.049, "abbe_number": 24, "onset_of_direct_absorption_at_1_per_μm_eV": 4.45, "onset_above_band_gap_eV": 0.38, "onset_of_direct_absorption_at_10_per_μm_eV": 5.18, "direct_absorption_at_589_nm_per_μm": 0, "efficiency_of_an_ideal_solar_cell_0.5_μm_thick_by_direct_absorption_percent": 0.0}, "structure": {"cell": {"a": 5.069, "b": 8.605, "c": 17.673}, "sites": [["Cs", "2a", 0, 0, 0], ["Ba", "4j", 0.5, 0, 0.3113], ["I", "2d", 0.5, 0, 0.5], ["I", "8l", 0, 0.2668, 0.3516]], "relaxed_in": "r²SCAN+rVV10", "starting_structure": "a calculated one from the Alexandria database"}, "ground_state": {"method": "r²SCAN+rVV10", "program": "dft", "energy_above_hull_meV_per_atom": 57, "magnetic_order": "none"}, "notes_on_the_results": {"notes": ["Every transition is moved up by 0.65 eV, which makes the least direct gap 4.17 eV, as in HSE06. The band gap in HSE06 is 4.07 eV, and without phonons nothing is absorbed between the two.", "The transition across r²SCAN+rVV10's least direct gap, at the zone-boundary point k = (0, 0, 1), is weak: its Kane energy 2|p|²/m is 0.12 eV, as a mean over polarisations (0.37 along a, 0.00 along b and 0.00 along c). The first transition at that point whose mean Kane energy is 1 eV or more lies 1.03 eV higher.", "Some polarisation reaches 1 per μm at 4.40 eV, and at 4.59 eV all of them do, a spread of 0.19 eV. By axis, it is first reached at 4.47 eV along a, 4.59 eV along b and 4.40 eV along c.", "Up to 11 eV, the mean ε₂, smoothed by 0.1 eV, has a peak of 7.1 at 7.3 eV.", "Spin–orbit coupling, which is left out, narrows the least direct gap by 0.26 eV, and may move the onsets by as much.", "The remaining notes are on the crystal's structure and ground state.", "The crystal lies 57 meV per atom above another structure of this formula, one built by analogy with a form of CsSr₂I₅, in space group P2_1/c."]}, "run_times": {"this_property": ["HSE06 single point with band energies (8 atoms, 16 k-points, bands at 4 k-points): 17 s on 16 vCPUs (AMD EPYC).", "r²SCAN+rVV10 single point with independent-particle optics (8 atoms, 48 k-points, 130 bands, k·p interpolation between the k-points): 1.9 min on 4 vCPUs (Intel Xeon).", "r²SCAN+rVV10 single point with independent-particle optics (8 atoms, 48 k-points, 1 k-point for the optics, 38 empty bands): 47 s on 4 vCPUs (Intel Xeon).", "Together these used 15 vCPU-minutes."]}}